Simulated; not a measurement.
{"formula": "Mn2Ni5Ga", "space_group": "I4/mmm", "property": "magnetic ground state among collinear orders", "method": {"name": "r²SCAN", "program": "dft", "known_error": "On metals of V to Ni other than oxides and halides in our tests, it told rightly whether a magnet has a net moment or is an antiferromagnet in 82 of 96, made strong magnets' net moments 14% too large on average, and gave moments to 13 of 22 that have no magnetic order. Its competing phases and elements may have used any of our builds. Put on one zero, their energies agreed within 0.13 meV per atom in nine of ten, but about one magnetic run in fifty ended in another state."}, "notes": ["The moments are spins alone, and a site's is that within a sphere whose radius is about 0.4 of its atom's shortest bond.", "A label such as Ni1 counts that element's sites, in the structure's order.", "Plain r²SCAN's moments in the antiferromagnetic metals that we tested were about right where the measured ones are large, but 1 to 2 μB too high where those are about 2 μB or less. Plain r²SCAN also gives moments, small or large, to many metals that have no magnetic order."], "caution": "Some of these results are doubtful; see the notes after them.", "values": {"magnetic_order": "antiferromagnetic", "kind_of_order_is_decided_in_this_method": true, "net_moment_μB_per_formula_unit": 0.0, "site_moments_μB": {"Mn": [3.55, -3.55], "Ni1": [0.65, -0.65], "Ni2": [0.14, -0.14]}, "list_of_orders": [{"order": "the ground state's order (spins opposed in all of the Mn–Mn pairs at 2.65 Å, none at 3.75 Å and none at 6.62 Å)", "energy_meV_per_magnetic_atom": -107}, {"order": "spins opposed in all of the Mn–Mn pairs at 2.65 Å, none at 3.75 Å and all at 6.62 Å", "energy_meV_per_magnetic_atom": -33}, {"order": "parallel spins", "energy_meV_per_magnetic_atom": 0}, {"order": "spins opposed in half of the Mn–Mn pairs at 2.65 Å, half at 3.75 Å and all at 6.62 Å", "energy_meV_per_magnetic_atom": 2.2}]}, "structure": {"cell": {"a": 3.657, "c": 13.715}, "sites": [["Mn", "4e", 0, 0, 0.251], ["Ni", "2a", 0, 0, 0], ["Ni", "8g", 0, 0.5, 0.1219], ["Ga", "2b", 0, 0, 0.5]], "relaxed_in": "r²SCAN", "starting_structure": "a calculated one from the Alexandria database"}, "ground_state": {"method": "r²SCAN", "program": "dft", "energy_above_hull_meV_per_atom": 35}, "notes_on_the_results": {"notes": ["By their coarse meshes of k-points, the list's energies can be several meV off.", "Spins are opposed in all of the Mn–Mn pairs at 2.59 Å and in all of the Mn–Ni1 pairs at 3.44 Å. The spins form alternating (102) layers, 1.6 Å apart.", "This is the lowest state found from ten collinear starts. The list's distances and energies, per magnetic atom, are from rougher runs with fewer k-points, on the structure relaxed from parallel spins. With the two compared states relaxed and with the full k-points, this state lies 125 meV per magnetic atom below parallel spins. The list leaves out further states, from +17.7 up. The atoms that count as magnetic here are all of the Mn and 1/5 of the Ni."]}}